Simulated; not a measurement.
{"formula": "CuHgSeBr", "space_group": "Pmma", "property": "point defect", "of": {"defect": "Br on Se's site"}, "method": {"name": "r²SCAN+rVV10 supercell at one k-point, searched from several starting structures in PBEsol, corrected for its size, and set against HSE06's band edges", "program": "VASP 6.6.1, with our DFT code for the band edges and the permittivity, and pydefect 0.10.1 for the correction"}, "notes": ["Charges from +1 to −1 were calculated, in a supercell of 48 atoms whose images lie 9.6 Å apart. There, at one mean-value k-point, away from Γ, VASP relaxed twelve defect structures with PBEsol, and then, with r²SCAN+rVV10, the best at each charge that the defect held. A relaxation stops, often at its first step in the second functional, once it is predicted to gain under 4 meV more in the first or 8 meV in the second, and that gain is counted. One that runs out of steps may have up to 50 meV left. The size correction (after Kumagai and Oba) uses a static permittivity of 9.1 to 13.5 by axis.", "Only the nearest neighbours are listed, so longer bonds may be left out.", "The remaining notes are on the crystal's structure and ground state.", "r²SCAN binds monovalent Cu in halides too weakly against divalent Cu and the metal, by 0.3 to 0.5 eV for each Cu atom in our tests against measurement. So it makes the real CuCl, CuBr and CuI unstable, and halides with less Cu too stable.", "r²SCAN+rVV10 puts Cu's and Ag's filled d levels too high, so such a compound's gap is typically 0.6 to 1.1 eV too narrow, and can close."], "caution": "Some of these results are doubtful; see the notes after them.", "structure": {"cell": {"a": 9.883, "b": 4.264, "c": 9.631}, "sites": [["Cu", "4i", 0.1109, 0, 0.279], ["Hg", "2b", 0, 0.5, 0], ["Hg", "2f", 0.25, 0.5, 0.7152], ["Se", "4j", -0.004, 0.5, 0.7399], ["Br", "2e", 0.25, 0, 0.0486], ["Br", "2e", 0.25, 0, 0.4878]], "relaxed_in": "r²SCAN+rVV10", "starting_structure": "a measured one from the Crystallography Open Database"}, "values": {"host_band_gap_eV": 1.82, "stable_charges": null, "transition_levels": [{"charges": "+1/0", "above_valence_band_eV": null, "below_conduction_band_eV": null}, {"charges": "0/-1", "above_valence_band_eV": null, "below_conduction_band_eV": null}], "formation_energy_with_fermi_level_at_valence_band_top_eV": {"+1": 0.11, "0": null, "-1": 1.87}, "formation_energy_with_fermi_level_in_mid_gap_eV": null, "growth_for_these_energies": {"chemical_potentials_from_elements_at_0_K_eV": {"Br": -0.69, "Se": -0.41}, "in_equilibrium_with": ["the phases into which the crystal would decompose, in its place", "solid Cu₃Br₄ from OQMD", "solid HgBr from the Materials Project", "solid Cu₃Se₂ from the Materials Project", "solid Hg₃Se₂Br₂ from the Materials Project"]}}, "ground_state": {"method": "r²SCAN+rVV10", "program": "our DFT code", "energy_above_hull_meV_per_atom": 23, "magnetic_order": "none"}, "notes_on_the_results": {"notes": ["Aligned by the mean electrostatic potential, HSE06's valence-band top lies 0.74 eV below r²SCAN+rVV10's, and its conduction-band bottom 0.21 eV above r²SCAN+rVV10's, whose gap is 0.86 eV with the supercell's settings. These values leave out spin–orbit coupling, which hardly changes the ground state's gap. Unless it is said below, a deep level stays put while those edges move, so its depth changes by that edge's shift.", "The level (0/−1) isn't settled: at a charge of 0, the search for a trapped hole found only one that has at most a quarter of its orbital on any one atom, and whose depth this method can't give. Whatever that state's energy, the charges +1 and −1 cross 0.88 eV above the valence-band top and 0.93 eV below the conduction-band bottom, so the acceptor level is at least that deep. The charge of +1 may not be stable at all, since the state at a charge of 0 may lie lower.", "At a charge of +1, it has 2 Cu at 2.62 Å and 2 Hg at 2.67 to 2.74 Å, where Se had 2 Cu at 2.39 Å and 2 Hg at 2.51 Å. At a charge of −1, it has 2 Cu at 2.42 Å, where Se had 2 Cu at 2.39 Å and 2 Hg at 2.51 Å (of which 2 Hg are now 3.04 to 3.61 Å away), and lies 1.3 Å off the site, and one Hg atom has moved 0.7 Å off its site.", "By these energies the crystal can't form from Br₂ at 1000 K and 1 bar (−1.08 eV for Br), so, of the growths that its competing phases allow, the one that needs the least of that gas is taken, whether or not it is the best. These energies put the crystal 23 meV per atom above its competing phases of other formulas, which is within the functional's error, so it is taken as level with them, which narrows the chemical potentials' range or fixes them.", "These further numbers aren't settled. A state at a charge of 0 isn't counted, since a carrier might trap itself more deeply. If it is counted, then by r²SCAN+rVV10's own states, at +1, 0 and −1, the metastable (0/−1) lies 0.25 eV above the valence-band top. At a charge of 0 the search for a trapped hole found one that is bound by 0.29 eV, but only 16% of it lies on its leading atom. The distortion that traps the hole costs 0.43 eV, so that its light would peak at 1.09 eV.", "There is only a bound on the energy at a charge of 0, so the levels on either side aren't settled, and nor is the energy in mid-gap.", "These numbers aren't settled, and are only for information. The charges that came out stable are +1 and −1. With the Fermi level at the valence-band top, the formation energy came out at 1.76 eV or less at a charge of 0. A bound isn't a run's energy, but that of the next charge with a weakly bound carrier added. Counted from the valence-band top, the runs put the level (+1/−1) at 0.88 eV. In mid-gap the formation energy came out at 0.97 eV."], "on_the_method": {"known_error": "This sort of defect wasn't checked systematically, but donors' levels deeper than 0.1 eV were 0.4 eV from measured ones on average, and anion vacancies' 0.6 eV; formation energies were 0.5 eV off for Schottky and Frenkel pairs, nearly all in halides, and a like calculation of neutral oxygen vacancies was 0.8 eV off."}}, "run_times": {"this_property": ["Our DFT code, r²SCAN single point, 2 runs (16 atoms): 16 s (24 k-points) and 31 s (108 k-points) on 4 vCPUs (AMD EPYC).", "Our DFT code, r²SCAN single point with band energies (16 atoms, 72 k-points, bands at 81 k-points): 34 s on 16 vCPUs (AMD EPYC).", "Our DFT code, r²SCAN single point with band energies (16 atoms, 72 k-points, bands at 4 k-points): 26 s on 4 vCPUs (AMD EPYC).", "Our DFT code, HSE06 single point with band energies (16 atoms, 63 k-points, bands at 2 k-points): 2.1 min on 32 vCPUs (AMD EPYC).", "Our DFT code, r²SCAN single point with band energies (16 atoms, 63 k-points, bands at 4 k-points): 15 s on 4 vCPUs (AMD EPYC).", "Our DFT code, r²SCAN DFPT Γ-point phonons, permittivity and Born charges with their ground state (16 atoms, 72 k-points, further k-points of its own for the field's response): 3.1 min on 16 vCPUs (AMD EPYC).", "pydefect, finite-size charge corrections, 14 runs: 2 to 3 s each on 4 vCPUs, summing to 31 s.", "Its runs, timed or not, include those on the perfect crystal, and any on an element, but not those behind its hull of competing phases."]}}